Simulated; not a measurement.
{"conductor": "W (bcc)", "boundary": "Σ3 (110)/(114)[1-10] asymmetric tilt boundary", "disorientation_deg": 60.0, "series": ["The resistance of grain boundaries in W (bcc): the misorientation of the (111) twin, on other planes through [1-10]", "The resistance of the Σ3 (110)/(114)[1-10] asymmetric tilt boundary in cubic conductors"], "method": "Landauer transmission at zero bias between two semi-infinite perfect crystals, from plane-wave PAW DFT in our DFT code, in r²SCAN, PBEsol, LAK (the meta-GGA of Lebeda, Aschebrock and Kümmel) and PBEsol+SOC (with spin–orbit coupling), all on one structure. The junction's potential comes from a slab of 69 atoms, with about 15 Å or more of each crystal, k-points that span 38 Å or more, a Gaussian smearing of 0.1 eV and no search for lower electronic states. Each crystal's potential comes from a bulk run of its own. The plane waves fade out smoothly around 330 eV in r²SCAN, 330 eV in PBEsol, 570 eV in LAK and 330 eV in PBEsol+SOC. The conductance per area, G, is averaged over the electrons' energies at 300 K, with the atoms at rest, and is summed over 953 inequivalent k-points in r²SCAN, which the program refined. With G₁ and G₂ the perfect crystals' ballistic conductances, the specific resistance is 1/G − (1/G₁ + 1/G₂)/2, a formula that takes the arriving electrons' directions to be randomised. 1 fΩ m² is 10⁻¹⁵ Ω m². In r²SCAN, PBEsol, LAK and PBEsol+SOC we left out the program's second self-consistent run, at 300 K and on refined k-points.", "structure_found_by": "The clean boundary is flat, ordered and at 0 K. 1,217 trials on interatomic potentials, ranked by the learned potential PET-MAD, proposed its forms. r²SCAN relaxed the best in a periodic bicrystal, whose boundaries are about 15 Å apart, and this is the lowest that ended soundly, or the simplest that ties with it. It was then set between two perfect crystals at r²SCAN's lattice, which were held at the offset of that bicrystal's grains, and r²SCAN relaxed the 21 Å between them again, in a slab with about 7 Å or more of each.", "tests": "On 15 ordered grain boundaries in 11 conductors, 25 Å of each crystal in the slab changed the resistance by at most 0.5%. Relaxing a region about 10 Å thicker around each of those boundaries changed its resistance by at most 2%. As a second code, SIESTA with TBtrans repeated 200 of our smaller ordered boundaries in PBEsol, on the same structures and by the same formula. Of those, 95 had a guest, and 183 were drawn at random. It gave no result on 2 more. Our DFT code's whole resistance differed from SIESTA's by a median 1.3%, and by at most 20%.", "lab_check": "This method missed its lab check. As a share of what measured polycrystals show for each boundary crossed, which is itself uncertain by up to twofold, the median resistance of clean coincidence boundaries was about 90% in Al, 20% in Cu and 20% in Ni. Against less certain measurements it was about 50% in Au and 80% in Mo. Aluminium's coherent twin resisted 9 times as much as in its one measurement, in each of two programs. Earlier studies by this method missed too, as real boundaries in bulk metals resisted more than the calculated ones.", "results": {"r²SCAN": {"specific_resistance_fOhm_m2": 1.61, "conductance_per_fOhm_m2": 0.3555, "perfect_crystal's_ballistic_conductance_per_fOhm_m2": {"lower grain": 0.801, "upper grain": 0.871}, "percent_of_channels_reflected": {"lower grain": 55.6, "upper grain": 59.2}, "percent_that_must_reflect_for_want_of_a_channel_at_the_same_wavevector_of_this_cell": {"lower grain": 16.0, "upper grain": 23.0}, "program's_estimate_of_the_k_sum's_error_in_the_conductance_percent": 0.7}, "PBEsol": {"specific_resistance_fOhm_m2": 1.49, "conductance_per_fOhm_m2": 0.3873, "perfect_crystal's_ballistic_conductance_per_fOhm_m2": {"lower grain": 0.883, "upper grain": 0.955}, "percent_of_channels_reflected": {"lower grain": 56.1, "upper grain": 59.5}, "percent_that_must_reflect_for_want_of_a_channel_at_the_same_wavevector_of_this_cell": {"lower grain": 17.0, "upper grain": 24.0}, "program's_estimate_of_the_k_sum's_error_in_the_conductance_percent": 0.7}, "LAK": {"specific_resistance_fOhm_m2": 1.92, "conductance_per_fOhm_m2": 0.304, "perfect_crystal's_ballistic_conductance_per_fOhm_m2": {"lower grain": 0.697, "upper grain": 0.765}, "percent_of_channels_reflected": {"lower grain": 56.4, "upper grain": 60.3}, "percent_that_must_reflect_for_want_of_a_channel_at_the_same_wavevector_of_this_cell": {"lower grain": 16.0, "upper grain": 24.0}, "program's_estimate_of_the_k_sum's_error_in_the_conductance_percent": 0.8}, "PBEsol+SOC": {"specific_resistance_fOhm_m2": 1.76, "conductance_per_fOhm_m2": 0.3286, "perfect_crystal's_ballistic_conductance_per_fOhm_m2": {"lower grain": 0.749, "upper grain": 0.807}, "percent_of_channels_reflected": {"lower grain": 56.1, "upper grain": 59.3}, "percent_that_must_reflect_for_want_of_a_channel_at_the_same_wavevector_of_this_cell": {"lower grain": 18.0, "upper grain": 24.0}, "program's_estimate_of_the_k_sum's_error_in_the_conductance_percent": 0.7}}, "range_across_methods_as_percent_of_their_mean": 25.2, "resistivity_that_one_such_boundary_across_a_line_every_10_nm_would_add_uOhm_cm": {"r²SCAN": 16.1, "PBEsol": 14.9, "LAK": 19.2, "PBEsol+SOC": 17.6}, "copper_calculated_likewise": {"boundary": "Σ5 (210)[001] symmetric tilt boundary", "specific_resistance_fOhm_m2": {"r²SCAN": 0.142, "PBEsol": 0.14, "LAK": 0.146}, "this_boundary's_over_that": {"r²SCAN": 11, "PBEsol": 11, "LAK": 13}}, "the_boundary": {"about": "In r²SCAN, for the clean boundary in the periodic bicrystal. A bond joins atoms within 3.83 Å. An atom is disturbed if its neighbours lie, as a root mean square, over a tenth of the shortest bond from their places in either grain.", "lattice_constants_A": [3.169, 3.169, 3.169], "energy_J_m2": 2.157, "excess_volume_A3_per_A2": 0.26, "repeat's_area_A2": 21.3, "the_boundary's_plane_is": "no mirror or glide plane", "disturbed_atoms_per_nm2": 32.9, "net_bonds_missing_per_nm2": 18.8, "shortest_distances_A": {"bicrystal": {"W–W": 2.51}, "bulk": {"W–W": 2.74}}}, "its_electrons": {"method": "r²SCAN", "percent_reflected_at_0.15_eV_below_the_Fermi_level_at_it_and_0.15_eV_above": [56, 57, 60], "least_and_most_Bader_charge_e": {"between_the_crystals": {"W": [-0.22, 0.14]}, "in_the_lower_crystal": {"W": 0.01}}}, "structure": {"repeat_in_the_plane_A": [[4.4816, 0.0, 0.0], [2.2408, 4.7535, 0.0]], "lower_crystal": {"fills_the_heights_below_A": 3.292, "vectors_A": [[-2.2408, -1.5845, 0.0], [2.2408, -1.5845, 0.0], [0.0, 1.5845, 2.2408]], "atoms_A": [["W", 3.361, 0.792, 6.653]]}, "atoms_between_A": [["W", 5.602, 3.963, 4.411], ["W", 3.361, 2.378, 4.41], ["W", 1.12, 0.793, 4.409], ["W", 3.361, 0.792, 6.652], ["W", 1.12, 2.376, 6.655], ["W", 3.361, 3.96, 6.654], ["W", 3.361, 2.377, 8.892], ["W", 5.602, 3.958, 8.894], ["W", 1.12, 0.797, 8.898], ["W", 3.361, 3.968, 11.112], ["W", 3.361, 0.779, 11.138], ["W", 1.12, 2.371, 11.141], ["W", 3.361, 2.423, 13.267], ["W", 5.602, 3.941, 13.372], ["W", 1.12, 0.764, 13.469], ["W", 3.361, 1.012, 15.344], ["W", 3.361, 3.752, 15.794], ["W", 1.12, 1.6, 16.651], ["W", 5.602, 4.188, 17.381], ["W", 3.361, 2.128, 18.124], ["W", 1.12, 0.011, 18.863], ["W", 5.602, 2.649, 19.622], ["W", 3.361, 0.534, 20.349], ["W", 3.361, 3.178, 21.113], ["W", 1.12, 1.059, 21.849], ["W", 5.602, 3.701, 22.602], ["W", 3.361, 1.586, 23.344], ["W", 3.361, 4.228, 24.099]], "upper_crystal": {"fills_the_heights_above_A": 24.465, "vectors_A": [[4.4816, 0.0, 0.0], [2.2408, 4.7535, 0.0], [-2.2408, -2.1127, 0.7469]], "atoms_A": [["W", 3.361, 3.172, 21.104]]}}, "run_times": ["r²SCAN relaxation between two leads, in our DFT code (46 atoms): 50 s on 16 vCPUs (AMD EPYC).", "r²SCAN transmission in our DFT code (69 atoms): 1,479 s on 16 vCPUs (Intel Xeon 6975P-C).", "PBEsol transmission in our DFT code (69 atoms): 1,966 s on 16 vCPUs (Intel Xeon Platinum 8488C).", "LAK transmission in our DFT code (69 atoms): 1,630 s on 16 vCPUs (Intel Xeon 6975P-C).", "PBEsol+SOC transmission in our DFT code (69 atoms): 243 s on one H100."]}